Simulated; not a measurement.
{"property": "the formation energy of a kink in a step, from a kinked vicinal face", "crystal": "fcc Cu", "terrace": "(111)", "step": "the B step (close-packed, with a triangular microfacet)", "kinked_faces": "(17 19 9)", "series": ["Kinks in the B step (close-packed, with a triangular microfacet) on Cu(111), by the kinks' spacing", "Kinks every 4.5 periods in the B step (close-packed, with a triangular microfacet) between the (111) terraces of fcc crystals, by the crystal"], "method": "Plane-wave PAW DFT in VASP 6.6.1, in r²SCAN+rVV10, PBEsol, RPBE and LDA, with the dataset Cu (made for PBE), a cutoff of 400 eV and 0.3 eV of first-order Methfessel–Paxton smearing, from which the energies are extrapolated to none. In rVV10, b is 11.95. PBEsol relaxed the atoms, keeping their symmetry, until no force passed 0.006 eV/Å, with rough real-space projectors and at least 10 k-points in the whole zone. Each method's energy is a single point on that structure, stretched to the method's own bulk lattice, on at least 84 k-points in PBEsol and as dense a mesh in the others. Each slab's energy includes a small correction for the truncation of its Ewald sum. The runs have no spin. There is no spin–orbit, zero-point or thermal term. No reconstruction was tried, though some real faces and edges have one.", "definitions": "At a kink a step moves sideways by one row of atoms. Its energy is that of a vicinal face with regularly kinked steps, less that of its terraces, from flat slabs, and less that of the same length of straight step, from a vicinal face with nearly the same terraces' width and thickness. It includes the kinks' interaction at this spacing. The distance between thermal kinks is an estimate for independent single kinks with no vibrational entropy: a × (1 + exp(ε/kT)/2), where a is the spacing of the edge's atoms and ε is the kink's energy. Each slab was cut from the bulk crystal with a centre of inversion, so that its two faces are alike, and no atom is held. Lengths are in Å, and atoms are listed from the outermost in. Neighbours are those within 3.03 Å as cut. An atom's move and the mean change in its distances to them are from the slab as cut. Its d centre is the mean energy of its filled d states, relative to the Fermi level.", "kink_energy_meV": {"r²SCAN+rVV10": 163, "PBEsol": 160, "RPBE": 125, "LDA": 174}, "changes_in_PBEsol's_kink_energy_in_numerical_checks": {"slabs about 12.5 Å thick in place of 18": "-2 meV (1%)", "a k-mesh about 1.25 times as coarse each way": "+10 meV (7%)"}, "mean_distance_between_thermal_kinks_nm": {"25 °C": {"r²SCAN+rVV10": 71.0, "PBEsol": 65.0, "RPBE": 16.0, "LDA": 110.0}, "200 °C": {"r²SCAN+rVV10": 7.1, "PBEsol": 6.7, "RPBE": 2.9, "LDA": 9.4}, "400 °C": {"r²SCAN+rVV10": 2.3, "PBEsol": 2.2, "RPBE": 1.3, "LDA": 2.8}}, "straight_step's_energy_at_this_thickness_meV_per_period": {"r²SCAN+rVV10": 316, "PBEsol": 305, "RPBE": 227, "LDA": 326}, "in_PBEsol": {"kinked_slabs": [{"kinks'_spacing_ang": 11.4, "terraces'_mean_width_ang": 7.3, "missing_neighbours_per_kink_beyond_the_straight_step's": 1.0, "fall_in_the_kink's_energy_by_relaxation_meV": 11, "face": "(17 19 9)", "atoms": {"Cu": 131}, "thickness_in_the_terrace's_layers": 8.7, "cell_ang": [[11.567, 0.0, 0.0], [1.377, 7.446, 0.0], [0.0, 0.0, 29.2]], "upper_face's_atoms_that_lack_neighbours": ["Cu at 6.91 -0.04 23.02; 6 neighbours; moved by +0.03 -0.05 -0.16; bonds -2.8%; d centre -2.35 eV", "Cu at 10.74 6.96 22.92; 7 neighbours; moved by +0.00 -0.04 -0.13; bonds -2.0%; d centre -2.44 eV", "Cu at 1.64 6.51 22.79; 7 neighbours; moved by -0.01 -0.03 -0.12; bonds -1.9%; d centre -2.44 eV", "Cu at 4.12 6.05 22.67; 7 neighbours; moved by -0.01 -0.03 -0.11; bonds -1.8%; d centre -2.43 eV", "Cu at 6.61 5.62 22.58; 8 neighbours; moved by +0.00 -0.01 -0.08; bonds -1.1%; d centre -2.51 eV", "Cu at 9.08 5.15 22.48; 9 neighbours; moved by +0.00 -0.02 -0.04; bonds -0.7%; d centre -2.60 eV", "Cu at 11.56 4.70 22.34; 9 neighbours; moved by +0.00 +0.00 -0.05; bonds -0.8%; d centre -2.61 eV", "Cu at 2.47 4.25 22.22; 9 neighbours; moved by +0.00 +0.00 -0.04; bonds -0.8%; d centre -2.60 eV", "Cu at 4.95 3.80 22.10; 9 neighbours; moved by +0.00 +0.01 -0.02; bonds -0.7%; d centre -2.60 eV", "Cu at 7.43 3.33 22.00; 9 neighbours; moved by -0.01 +0.00 +0.00; bonds -0.5%; d centre -2.57 eV", "Cu at 9.91 2.88 21.87; 9 neighbours; moved by +0.00 +0.01 +0.01; bonds -0.5%; d centre -2.57 eV", "Cu at 0.83 2.43 21.74; 9 neighbours; moved by +0.00 +0.02 +0.01; bonds -0.6%; d centre -2.57 eV", "Cu at 3.30 1.98 21.61; 9 neighbours; moved by +0.00 +0.02 +0.01; bonds -0.6%; d centre -2.57 eV", "Cu at 5.77 1.53 21.50; 10 neighbours; moved by -0.01 +0.03 +0.03; bonds -0.3%; d centre -2.70 eV", "Cu at 8.27 1.09 21.36; 11 neighbours; moved by +0.01 +0.05 +0.03; bonds -0.4%; d centre -2.84 eV", "Cu at 10.75 0.63 21.23; 11 neighbours; moved by +0.01 +0.05 +0.03; bonds -0.3%; d centre -2.84 eV", "Cu at 1.66 0.17 21.10; 11 neighbours; moved by +0.01 +0.05 +0.03; bonds -0.3%; d centre -2.83 eV", "Cu at 5.51 7.16 20.98; 11 neighbours; moved by +0.01 +0.06 +0.05; bonds -0.1%; d centre -2.81 eV"]}], "straight_slab": {"terraces'_width_ang": 7.3, "face": "(221)", "atoms": {"Cu": 29}, "thickness_in_the_terrace's_layers": 8.7, "cell_ang": [[2.524, 0.0, 0.0], [0.0, 7.572, 0.0], [0.0, 0.0, 28.7]], "upper_face's_atoms_that_lack_neighbours": ["Cu at 0.00 6.70 22.54; 7 neighbours; moved by +0.00 -0.04 -0.13; bonds -1.8%; d centre -2.44 eV", "Cu at 1.26 4.62 22.03; 9 neighbours; moved by +0.00 +0.00 -0.06; bonds -0.8%; d centre -2.60 eV", "Cu at 0.00 2.54 21.49; 9 neighbours; moved by +0.00 +0.01 +0.00; bonds -0.5%; d centre -2.57 eV", "Cu at 1.26 0.47 20.92; 11 neighbours; moved by +0.00 +0.05 +0.02; bonds -0.3%; d centre -2.83 eV"]}}, "bulk_lattices_ang": {"r²SCAN+rVV10": {"a": 3.571}, "PBEsol": {"a": 3.57}, "RPBE": {"a": 3.677}, "LDA": {"a": 3.528}}, "run_times": ["r²SCAN+rVV10 fit of a bulk lattice, in VASP (1 atoms): 269 s on 16 vCPUs (AMD EPYC).", "PBEsol fit of a bulk lattice, in VASP (1 atoms): 50 s on 16 vCPUs (AMD EPYC).", "RPBE fit of a bulk lattice, in VASP (1 atoms): 55 s on 16 vCPUs (AMD EPYC).", "LDA fit of a bulk lattice, in VASP (1 atoms): 34 s on 16 vCPUs (AMD EPYC).", "PBEsol relaxation of a slab, in VASP, 12 runs (4 to 29 atoms): 52 to 873 s each on 16 vCPUs (AMD EPYC, Intel Xeon).", "r²SCAN+rVV10 single point of a slab, in VASP, 11 runs (4 to 29 atoms): 138 to 3,536 s each on 16 vCPUs (AMD EPYC, Intel Xeon).", "PBEsol relaxation of a slab, in VASP, 2 runs (91 to 131 atoms): 5,461 to 6,874 s each on 32 vCPUs (AMD EPYC, Intel Xeon).", "r²SCAN+rVV10 single point of a slab, in VASP (131 atoms): 38,253 s on 32 vCPUs (Intel Xeon).", "PBEsol single point of a slab, in VASP, 13 runs (4 to 29 atoms): 44 to 1,350 s each on 16 vCPUs (AMD EPYC, Intel Xeon).", "PBEsol single point of a slab, in VASP, 3 runs (91 to 131 atoms): 9,343 to 18,876 s each on 32 vCPUs (AMD EPYC, Intel Xeon).", "RPBE single point of a slab, in VASP, 11 runs (4 to 29 atoms): 45 to 2,389 s each on 16 vCPUs (AMD EPYC, Intel Xeon).", "RPBE single point of a slab, in VASP (131 atoms): 33,398 s on 32 vCPUs (Intel Xeon).", "LDA single point of a slab, in VASP, 11 runs (4 to 29 atoms): 38 to 1,328 s each on 16 vCPUs (AMD EPYC, Intel Xeon).", "LDA single point of a slab, in VASP (131 atoms): 21,719 s on 32 vCPUs (Intel Xeon)."]}